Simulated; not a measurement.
{"formula": "PbLu2Te4", "space_group": "P2/m", "property": "electric field gradients and quadrupole couplings", "method": {"name": "r²SCAN+rVV10", "program": "dft", "known_error": "In our tests on 74 crystals, 83 quadrupole couplings of various elements lay typically 10% from the measured ones, and within 25% four times in five, though small ones can be far off."}, "notes": ["The gradients are for atoms at rest. Vzz is the tensor's principal value of largest size. A coupling is the size of eQVzz/h, for the isotope's tabulated quadrupole moment Q (Stone, IAEA, INDC(NDS)-0833, 2021). A site's number counts its element's sites in the structure's order.", "Spin–orbit coupling is left out, which can move the gradients at and beside Pb, Lu and Te. In our tests it moved some heavy elements' by next to nothing, and Bi's in Bi₂Se₃ by over half.", "We haven't compared a gradient at Pb with measurement, so the known error doesn't cover it.", "The remaining notes are on the crystal's structure and ground state.", "Without spin–orbit coupling, the gap in r²SCAN+rVV10 of a compound of Pb, Bi or Po can be far wider than the real one, as it is in PbTe and Bi₂Te₃.", "With spin–orbit coupling a gap in r²SCAN+rVV10 is usually too narrow, so it needn't be nearer the real one than the gap without."], "caution": "The crystal's structure or ground state is in some doubt; see the notes after the results.", "structure": {"cell": {"a": 7.397, "b": 4.329, "c": 7.82, "beta": 107.68}, "sites": [["Pb", "1a", 0, 0, 0], ["Lu", "1f", 0, 0.5, 0.5], ["Lu", "1g", 0.5, 0, 0.5], ["Te", "2m", 0.2456, 0, 0.7294], ["Te", "2n", 0.2638, 0.5, 0.265]], "relaxed_in": "r²SCAN+rVV10", "starting_structure": "a calculated one, made by putting other elements into a structure from the Materials Project or the Crystallography Open Database and relaxing it with the learned potential PET-OMat"}, "values": {"sites": {"Pb": {"Vzz_1e21_V_per_m2": -9.21, "asymmetry": 0.32}, "Lu1": {"Vzz_1e21_V_per_m2": 4.77, "asymmetry": 0.23, "Vzz_axis": "towards a neighbouring Te", "isotope": "175Lu", "quadrupole_coupling_size_MHz": 402, "highest_NQR_line_MHz": 85.8}, "Lu2": {"Vzz_1e21_V_per_m2": -8.08, "asymmetry": 0.09, "Vzz_axis": "towards a neighbouring Te", "isotope": "175Lu", "quadrupole_coupling_size_MHz": 682, "highest_NQR_line_MHz": 146}, "Te1": {"Vzz_1e21_V_per_m2": 13.7, "asymmetry": 0.24}, "Te2": {"Vzz_1e21_V_per_m2": -15.5, "asymmetry": 0.36}}}, "ground_state": {"method": "r²SCAN+rVV10", "program": "dft", "energy_above_hull_meV_per_atom": 37, "magnetic_order": "none"}, "notes_on_the_results": {"notes": ["The remaining notes are on the crystal's structure and ground state.", "Another structure of this formula, one built by analogy with a form of PbLu₂S₄, in space group Pnma, lies 9 meV per atom below the crystal."]}, "run_times": {"this_property": ["r²SCAN+rVV10 single point with electric field gradients (7 atoms, 168 k-points): 47 s on 4 vCPUs (Intel Xeon)."]}}